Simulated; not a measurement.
{"formula": "NaEuGeO4", "space_group": "Pnma", "property": "effective masses", "method": {"name": "r²SCAN without spin–orbit coupling or phonons, as the bare bands' conductivity masses, averaged over each edge's carriers at 300 K", "program": "The DFT code and BoltzTraP2 26.3.1"}, "notes": ["A carrier's mass is the harmonic mean over directions.", "The distance to the next band is the least at one k-point, among the states within 0.1 eV of the edge.", "A density-of-states mass is that of one band with both spins which would hold as many carriers.", "Spin–orbit coupling on its heavy atoms can change the masses markedly.", "The moments are held in their order, which a real crystal may have lost at 300 K. Another order, even of nearly the same energy, can halve or double a heavy mass.", "Values are capped at 50 mₑ. A heavier mass is only rough, and the interpolation's noise can make it far too light.", "Coordinates of k are in the reciprocal axes of the conventional cell.", "The remaining notes are on the crystal's structure and ground state.", "r²SCAN puts Eu's filled 4f levels too high, which narrows the gap of a compound of divalent Eu or closes it, and its volume can be 5% too small. It also binds trivalent Eu too weakly, by about 0.6 eV for each Eu atom beyond its usual error, in our test against measurement.", "Beside the open 4f shell of trivalent Ce, Eu or Yb, the gap in r²SCAN usually opens at the 4f levels, and was 4 to 8 times too narrow in our tests on five oxides.", "r²SCAN can choose the wrong magnetic order, or give one to a crystal that really has none."], "caution": "Some of these results are doubtful; see the notes after them.", "structure": {"cell": {"a": 11.533, "b": 6.612, "c": 5.262}, "sites": [["Na", "4a", 0, 0, 0], ["Eu", "4c", 0.2222, 0.25, 0.4916], ["Ge", "4c", 0.4064, 0.25, 0.9383], ["O", "4c", 0.0475, 0.25, 0.6837], ["O", "4c", 0.3953, 0.25, 0.2671], ["O", "8d", 0.1677, 0.5454, 0.2889]], "relaxed_in": "r²SCAN", "starting_structure": "a calculated one from the Materials Project"}, "values": {"electron_mass_mₑ": 20, "electron_masses_by_direction_mₑ": {"along b": 10, "along c": 32, "along a": "over 50"}, "electron_density_of_states_mass_mₑ": 11, "effective_density_of_conduction_states_at_300_K_per_cm3": 9.3e+20, "conduction_bottom_at": "near k = (0.39, 0, 0)", "distance_to_the_next_conduction_band_of_its_spin_eV": 0.0, "distance_to_the_conduction_bottom_of_the_other_spin_eV": 3.21, "hole_mass_mₑ": 2.7, "hole_masses_by_direction_mₑ": {"along b": 1.2, "along c": 4.8, "along a": 14}, "hole_density_of_states_mass_mₑ": 2.3, "effective_density_of_valence_states_at_300_K_per_cm3": 8.8e+19, "valence_top_at": "Γ", "distance_to_the_next_valence_band_of_its_spin_eV": 0.0, "distance_to_the_valence_top_of_the_other_spin_eV": 0.7}, "ground_state": {"method": "r²SCAN", "program": "dft", "energy_above_hull_meV_per_atom": 0, "magnetic_order": "ferromagnetic"}, "notes_on_the_results": {"notes": ["The conduction band comes within 0.02 eV of its bottom at Γ too.", "Electrons, whose edge lies at a point near k = (0.39, 0, 0): 10.2 mₑ along b, 32.5 along c and 56 along a, with a harmonic mean of 20.4. Their band comes within 0.02 eV of that edge at Γ, where the gap counts as direct. Their density-of-states mass, that of one band with both spins which would hold as many carriers as all their valleys do, is 11.1 mₑ. At the edge's own wavevector, the next band of its spin lies 0.01 eV higher. Among the states within 0.1 eV of the edge, that vertical distance falls to zero. The other spin's edge lies about 3.21 eV higher.", "The gap of these bands, 0.50 eV, is well under HSE06's, 3.55, so their edges may be other states than the real ones, or have other shapes.", "The remaining notes are on the crystal's structure and ground state.", "Its Eu has a moment of about 6 μB, which marks it as trivalent, or nearly so. The real trivalent ion has no moment in its ground state, since its orbital moment, which is left out here, cancels its spin. r²SCAN also puts its one empty majority-spin 4f level at or just above the Fermi level, which closes any real gap or makes it far too narrow."], "on_the_method": {"known_error": "We have no test on magnets or on bands as narrow as its electrons', whose masses depend strongly on the functional, and whose real carriers often hop as small polarons."}}, "run_times": {"this_property": ["r²SCAN single point with band energies, 8 runs (28 atoms, 128 k-points, spin-polarised): from 25 s (bands at 1 k-point) to 82 s (bands at 160 k-points) on 16 vCPUs (AMD EPYC), summing to 7.8 min.", "BoltzTraP2, band interpolation and Boltzmann transport (28 atoms, 12 bands, 263 irreducible k-points): 6 s on 4 vCPUs (AMD EPYC).", "Together these used 2.1 vCPU-hours."]}}